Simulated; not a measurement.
{"formula": "SnO2", "space_group": "P4_2/mnm", "property": "sound speeds, the Debye temperature, and rough estimates of the thermal conductivity", "method": {"name": "Christoffel's equation for sound, starting from the crystal as relaxed in vdW-DF3-opt2", "program": "VASP 6.6.1", "run_in": "vdW-DF3-opt2", "by_quantity": ["Debye temperature, longitudinal speed of sound, transverse speed of sound: vdW-DF3-opt2, from the elastic constants"], "in_general": "The elastic constants, from strained cells in the ground state's own method, give the speeds and the Debye temperature. Cahill's model gives the conductivity of a glass, and Slack's formula a rough one for the crystal, with no scattering calculated and the anharmonicity guessed from Poisson's ratio. In our test on 51 measured crystals, with r²SCAN's elastic constants, Slack's was typically off by a factor of 2.6, either way. The ground state's own program gives the stresses. Our own scripts fit the elastic constants to them, and apply the published formulas."}, "values": {"longitudinal_sound_speed_of_a_polycrystal_in_km/s": 6.66, "shear_sound_speed_of_a_polycrystal_in_km/s": 3.57, "Debye_mean_of_the_sound_speeds_in_km/s": 3.88, "highest_sound_speed_in_any_direction_in_km/s": 7.6, "lowest_sound_speed_in_any_direction_in_km/s": 2.19, "acoustic_impedance_of_a_polycrystal_in_MRayl": 45.1, "Debye_temperature_from_the_elastic_constants_in_K": 500, "least_lattice_thermal_conductivity_at_300_K_by_Cahill's_model_in_W/(m_K)": 1.19, "lattice_thermal_conductivity_at_300_K_by_Slack's_formula_in_W/(m_K)": 14.7}, "structure": {"cell": {"a": 4.783, "c": 3.229}, "sites": [["Sn", "2a", 0, 0, 0], ["O", "4f", 0.3062, 0.3062, 0]], "relaxed_in": "vdW-DF3-opt2", "starting_structure": "a measured one from the Crystallography Open Database"}, "notes_on_the_results": {"notes": ["Sound, from the elastic constants by VASP's vdW-DF3-opt2: in a polycrystal 6.66 km/s lengthwise and 3.57 in shear, from a bulk modulus of 185 GPa, a shear modulus of 86.5 GPa and a density of 6.77 g/cm³. Its acoustic impedance is 45.1 MRayl.", "The three waves' speeds in km/s are 5.74, 5.29 and 3.61 along a; 7.60, 3.61 and 3.61 along c. Over all directions they range from 2.19 to 7.60.", "Debye temperature: 500 K, from a mean speed of 3.88 km/s, which is over the single crystal's directions and weights the slowest waves most.", "Cahill's model gives 1.19 W/(m K) at 300 K for the conductivity that its lattice would have as a glass, which is roughly the least that it could have.", "Slack's formula gives 15 W/(m K) at 300 K, for 6 atoms in the primitive cell and a Grüneisen parameter of 1.76, which is only guessed from Poisson's ratio, 0.30. No scattering of phonons was calculated."]}, "run_times": {"this_calculation": ["The learned potential PET-OMat, finite-difference Hessian to precondition DFT's relaxation, 4 runs (6 atoms): 9 to 10 s each on 4 vCPUs (AMD EPYC), summing to 39 s.", "VASP, vdW-DF3-opt2 relaxation in a fixed cell for the elastic constants, 4 runs (6 atoms, 648 k-points): from 97 s (2 steps) to 5.9 min (4 steps) on 16 vCPUs (AMD EPYC), summing to 15 min.", "Together these used 4.1 vCPU-hours."]}}